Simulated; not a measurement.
{"formula": "BaMo3O10", "space_group": "P2_1/c", "property": "point defect", "of": {"defect": "Y on Ba's site"}, "method": {"name": "HSE06 supercell at one k-point, with the atoms held where r²SCAN left them after a search in PBEsol, and corrected for its size", "program": "VASP 6.6.1, with our DFT code for the band gap and the permittivities, and pydefect 0.10.1 for the correction"}, "notes": ["Charges from +1 to −1 were calculated, in a supercell of 112 atoms whose images lie 10.4 Å apart. There, at one mean-value k-point, away from Γ, VASP relaxed ten defect structures with PBEsol, and then, with r²SCAN, the best at each charge that the defect held. A relaxation stops, often at its first step in the second functional, once it is predicted to gain under 4 meV more in the first or 8 meV in the second, and that gain is counted. One that runs out of steps may have up to 50 meV left. The size correction (after Kumagai and Oba) uses a static permittivity of 10 to 39 by axis.", "Only the nearest neighbours are listed, so longer bonds may be left out.", "In such a compound of Mo, HSE06's gap may be too wide as well as too narrow, and the levels' depths err with it.", "The remaining notes are on the crystal's structure and ground state.", "The gap in r²SCAN is typically 20 to 30% too narrow, by our tests."], "caution": "Some of these results are doubtful; see the notes after them.", "structure": {"cell": {"a": 7.064, "b": 7.571, "c": 15.137, "beta": 106.35}, "sites": [["Ba", "4e", 0.1779, 0.1278, 0.3165], ["Mo", "4e", 0.2818, 0.137, 0.6002], ["Mo", "4e", 0.3296, 0.6473, 0.6348], ["Mo", "4e", 0.3479, 0.6276, 0.4148], ["O", "4e", 0.1069, 0.1468, 0.6607], ["O", "4e", 0.111, 0.6113, 0.6617], ["O", "4e", 0.1466, 0.1297, 0.4877], ["O", "4e", 0.189, 0.6152, 0.3066], ["O", "4e", 0.1961, 0.6359, 0.4909], ["O", "4e", 0.3439, 0.6128, 0.1195], ["O", "4e", 0.3663, 0.1205, 0.1149], ["O", "4e", 0.4332, 0.6394, 0.9157], ["O", "4e", 0.4318, 0.1128, 0.929], ["O", "4e", 0.4954, 0.135, 0.7577]], "relaxed_in": "r²SCAN", "starting_structure": "a calculated one from the Alexandria database"}, "values": {"host_band_gap_eV": 3.76, "stable_charges": [1, 0], "further_charges_may_be_stable": true, "transition_levels": [{"charges": "+1/0", "above_valence_band_eV": null, "below_conduction_band_eV": null}]}, "ground_state": {"method": "r²SCAN", "program": "our DFT code", "energy_above_hull_meV_per_atom": 6, "magnetic_order": "none"}, "notes_on_the_results": {"notes": ["VASP then ran HSE06 on two of the defect's structures and on the perfect cell, with the atoms held. Those are the states that were stable in r²SCAN or might become so, and the hybrid hasn't tested any other charge. The valence-band top is the perfect cell's highest level, moved by r²SCAN's step from its k-point to the true top, and the gap of 3.8 eV is HSE06's by our DFT code.", "As the Fermi level rises through the gap, the defect's charge goes from +1 to 0. (+1/0) isn't settled: at a charge of 0, the study in r²SCAN, with self-interaction taken out, traps its electron, and the hybrid binds it less than that study does, and by under 0.6 eV if at all, on a structure from that study. It isn't known whether the defect can turn negative.", "Counting from the valence-band top, the study from r²SCAN's energies, in the same gap, has (+1/0) at 3.16 eV. That study's energy at a charge of 0 isn't plain r²SCAN's, whose self-interaction tends to spread a carrier. The trapped electron's energy is taken from its orbital, as calculated in the same structure without that carrier.", "At a charge of +1, it has 6 O at 2.24 to 2.40 Å, where Ba had 10 O at 2.66 to 3.24 Å (of which 4 O are now 3.15 to 4.00 Å away), and lies 0.6 Å off the site.", "With self-interaction taken out, the study in r²SCAN traps an electron 0.60 eV from the conduction-band bottom, at a charge of 0. Methods can differ by half an eV or more on such a carrier, even on one structure.", "At a charge of −1 the extra electrons spread widely from each of the search's usual starting structures that settled in PBEsol, whose conduction band lies too low. So four distorted starting structures were relaxed again at a k-point where that band lies 0.19 eV higher. None gave a settled structure with those electrons localised in the gap. A DX centre isn't ruled out.", "These further numbers aren't settled. A state at a charge of 0 isn't counted, since a carrier is bound less than in r²SCAN with its self-interaction taken out. If it is counted, then by HSE06's own states, at +1 and 0, (+1/0) lies 0.29 eV below the conduction-band bottom.", "No starting structure put a second electron into the first one's distortion, so a state with two may lie lower than any here, which would deepen its level or add one."], "on_the_method": {"known_error": "Twenty donors' levels were 0.13 eV from measured ones on average, but the eight deeper than 0.1 eV were 0.3 off and the worst 1.2."}}, "run_times": {"this_property": ["Our DFT code, r²SCAN single point (56 atoms, 18 k-points): 12 s on 16 vCPUs (AMD EPYC).", "Our DFT code, HSE06 single point with band energies (56 atoms, 18 k-points, bands at 2 k-points): 11 min on 32 vCPUs (AMD EPYC).", "Our DFT code, r²SCAN single point with band energies (56 atoms, 24 k-points, bands at 4 k-points): 20 s on 16 vCPUs (AMD EPYC).", "Our DFT code, r²SCAN DFPT Γ-point phonons, permittivity and Born charges with their ground state (56 atoms, 24 k-points, further k-points of its own for the field's response): 6.3 min on 16 vCPUs (AMD EPYC).", "pydefect, finite-size charge corrections, 17 runs: 2 to 8 s each on 4 vCPUs, summing to 54 s.", "Its runs, timed or not, include those on the perfect crystal, and the semilocal search for the defect's structures."]}}